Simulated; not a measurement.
{"formula": "Mg5Cu4", "space_group": "C2/m", "property": "plasma frequency and Fermi velocity", "method": {"name": "r²SCAN", "program": "The DFT code and BoltzTraP2 26.3.1", "known_error": "In our tests on 28 metals, its plasma frequencies missed the measured ones by 13% in the median and were mostly too high, most of all in the magnets Fe and FeSn, at 1.7 and 2.6 times the measured."}, "notes": ["BoltzTraP2 interpolated the bands from 8451 irreducible k-points. The sums over the Fermi surface are at 300 K, without spin–orbit coupling. The plasma frequency is Drude's, unscreened. All electrons are taken to have one mean free path λ, which isn't calculated. Correlations that make electrons heavier are left out."], "caution": "The crystal's structure or ground state is in some doubt; see the notes after the results.", "structure": {"cell": {"a": 9.602, "b": 4.444, "c": 8.251, "beta": 125.05}, "sites": [["Mg", "2a", 0, 0, 0], ["Mg", "4i", 0.1271, 0, 0.4454], ["Mg", "4i", 0.2419, 0, 0.8736], ["Cu", "4i", 0.3548, 0, 0.3481], ["Cu", "4i", 0.5347, 0, 0.2279]], "relaxed_in": "r²SCAN", "starting_structure": "a calculated one from the Alexandria database"}, "values": {"plasma_frequency_eV": 6.87, "rms_fermi_velocity_1e5_m_per_s": 10.6, "resistivity_times_mean_free_path_1e-16_ohm_m2": 11.6, "lowest_plasma_frequency_eV": 6.5, "highest_plasma_frequency_eV": 7.38, "resistivity_times_mean_free_path_along_best_axis_1e-16_ohm_m2": 10.1, "resistivity_times_mean_free_path_along_worst_axis_1e-16_ohm_m2": 13.0}, "ground_state": {"method": "r²SCAN", "program": "dft", "energy_above_hull_meV_per_atom": 64, "magnetic_order": "none"}, "notes_on_the_results": {"notes": ["The plasma frequency is 7.38 eV along b, 6.68 at 16° from the normal to the ab plane and 6.50 at 16° from a, with a root mean square of 6.87. On their own k-mesh, these sums have 0.26 states per eV and atom at the Fermi level.", "The resistivity times λ is 10.1 × 10⁻¹⁶ Ω m² along b, 12.0 at 6° from [101] and 13.0 at 5° from [10−1], with a harmonic mean of 11.6.", "The remaining notes are on the crystal's structure and ground state.", "The crystal's relaxation moved far from the starting structure."]}, "run_times": {"this_property": ["r²SCAN single point with band energies, 17 runs (9 atoms, 324 k-points): from 9 s (bands at 414 k-points) to 42 s (bands at 1,037 k-points) on 16 vCPUs, summing to 5.7 min.", "BoltzTraP2, band interpolation and Boltzmann transport, 4 runs (9 atoms, 5 bands): from 21 s (163 irreducible k-points) to 1.8 min (3,162 irreducible k-points) on 4 vCPUs (AMD EPYC), summing to 3.1 min.", "BoltzTraP2, band interpolation and Boltzmann transport (9 atoms, 5 bands, 8,451 irreducible k-points): 3.1 min on 32 vCPUs (Intel Xeon).", "Together these used 3.4 vCPU-hours."]}}